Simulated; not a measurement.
{"property": "hyperfine couplings of a paramagnetic defect, as ESR and ENDOR would see them", "host": "bulk hexagonal BN", "formula": "BN", "defect": "a vacancy of B", "symbol": "v_B", "charge": -1, "spin_S": "1", "method": "Every coupling is calculated by DFT, and not measured, in the plane-wave PAW program VASP 6.6.1 (a patched build), with the tensors as in Szász, Hornos, Marsman and Gali (Phys. Rev. B 88, 075202). Each is under its method's name: the screened hybrid HSE06; DD-PBE0, an unscreened hybrid with a share of 1/ε∞ = 0.262 of exact exchange (with ε∞ from r²SCAN in our DFT code); the meta-GGA r²SCAN; or the GGA PBEsol. With less exact exchange a trapped carrier tends to spread further. The cell has 168 sites, on the measured lattice (Wyckoff, Crystal Structures, volume 1, 1963), with the Γ point alone, a cutoff of 400 eV and the PAW files B and N. The starting structure and the spin came from an earlier search over sites, shapes and spins, in r²SCAN and HSE06 in our DFT code. HSE06 relaxed it at that spin, aiming at forces under 0.05 eV/Å. Each method was then made self-consistent at that one structure and spin, from HSE06's orbitals. The contact term includes VASP's perturbative term for the core's polarisation at B and N, which VASP finds with a GGA's potential in every method. The calculation is scalar-relativistic, with no spin–orbit coupling, and so has no g shift and no orbital term. It has no vibrations either. Nuclear spins, moments and abundances are from EasySpin's table, after Stone (IAEA INDC(NDS)-0658 and 0650).", "lab_check": "For nuclei other than transition-metal guests' own, the method passed its check against 73 measured couplings of 45 centres: HSE06's median error in a coupling's size was 7%, with 65 within 30%. DD-PBE0's was 7%, r²SCAN's 10% and PBEsol's 19%. HSE06's median error in 16 measured quadrupole couplings' sizes was 8%, and 58 of 71 centres had the point group of their source's model. Signs weren't checked, and many of the measured values were read from abstracts or from others' tables. Another 8 measured centres have no finished calculation.", "known_error": "In tests in HSE06 on a few centres, the largest coupling of the atom with the most spin changed by up to 7% in a cell twice as large (5 centres, in SiC, AlN, Si₃N₄ and HfO₂), by up to 3% with a higher cutoff and finer grids (9 centres), and by under 1% when relaxed further (10). In the first two of those tests, weaker couplings changed by up to 11% and 6%. All of those were at the Γ point. For five more centres in smaller cells of InGaZnO₄, In₂O₃ and ZnO, three of them at a mean-value point, the higher cutoff and finer grids changed none by over 4%. In narrower gaps the spin reaches further, and the errors are larger: for Se⁺ in Si, in PBEsol, 512 sites on a mesh changed the nearest Si's coupling by about 20%, and a weaker one by over a factor of two. Each PAW file was tested on a few small radicals or free ions, against all-electron X2C in PySCF in the same functional, with the coupling's operator by our own code. Each isotope below has VASP's error in a for the worst test with s-like spin, and for the worst with pure p or d spin, whose a comes from polarisation alone, where there was such a test. Those errors are percentages of the all-electron HSE06 value, and a positive one lies on the side away from zero. With p or d spin, much of r²SCAN's and PBEsol's difference from HSE06 in a is this error in the core's treatment, so b and the atoms' spins compare the functionals more fairly. The field gradients weren't tested in that way. Quadrupole couplings of B, Zn, Ga, Ge and In may be somewhat off. Searching 61 defects again, with three times the random moves, found a lower state at 7 of their 183 stable charges (4%).", "definitions": "Couplings are for H = S·A·I, with the state's whole spin S, and include the sign of the isotope's magnetic moment. The isotropic part a is the contact term. The axial part b is half of the dipolar principal value of largest size, so an axial tensor has a + 2b along its axis and a − b across it. At g = 2, 28.0 MHz splits a line by 1 mT. Vzz is the electric field gradient's principal value of largest size, and η is |Vxx − Vyy|/|Vzz|. In the methods other than HSE06, b and Vzz are from the principal values whose axes lie nearest to HSE06's. An atom's spin is the net spin, in electrons, of all the space that is nearer to it than to any other atom, so a vacancy's is shared among its neighbours. The parts by angular momentum are those within its PAW sphere, which misses much of a diffuse orbital and can take in some of a neighbour's. Places are in Å from the defect's middle. They and the axes are in the Cartesian frame of the primitive cell below. A small v is a vacancy.", "structure_in_HSE06": {"in_words": "A 3-fold site of B is empty.", "atoms_as_element_x_y_z_spin": ["N 1.32 0.74 0.00 0.59", "N -1.32 0.74 0.00 0.59", "N 0.00 -1.55 0.00 0.59"]}, "spin_on_all_atoms_by_element": {"HSE06": {"B": 0.03, "N": 1.97}, "DD-PBE0": {"B": 0.03, "N": 1.97}, "r²SCAN": {"B": 0.02, "N": 1.98}, "PBEsol": {"B": 0.07, "N": 1.93}}, "isotopes": {"¹⁴N": {"I": "1", "γ/2π_MHz/T": 3.078, "Q_barn": 0.02044, "natural_abundance_percent": 99.632, "tests_on_radicals": {"with s-like spin": {"all_electron_a_in_HSE06_MHz": 127, "VASP's_error_percent": {"HSE06": 2, "r²SCAN": 13, "PBEsol": 5}}, "with pure p spin": {"all_electron_a_in_HSE06_MHz": 26.2, "VASP's_error_percent": {"HSE06": 6, "r²SCAN": 67, "PBEsol": 22}}, "VASP's_error_in_b_in_HSE06_percent": 3}}, "¹¹B": {"I": "3/2", "γ/2π_MHz/T": 13.663, "Q_barn": 0.04059, "natural_abundance_percent": 80.1, "tests_on_radicals": {"with s-like spin": {"all_electron_a_in_HSE06_MHz": 375, "VASP's_error_percent": {"HSE06": 1, "r²SCAN": 2, "PBEsol": 4}}, "with pure p spin": {"all_electron_a_in_HSE06_MHz": -22.0, "VASP's_error_percent": {"HSE06": 99, "r²SCAN": -81, "PBEsol": 5}}, "VASP's_error_in_b_in_HSE06_percent": 2}}}, "about_the_shells": "No symmetry was imposed on the runs. The approximate point group has those of the crystal's operations that keep the nearby atoms within 0.07 Å (0.2 Å in a flexible network, if its bonds match), and the main spins and their couplings within 15%, in HSE06 or on a mesh if one was run. Spins and tensors are averaged over it, since the supercell and its k-point often have less symmetry than the defect. Where they split like nuclei by more than that, the group found is too low. A shell is the nuclei of one element that lie about as far from the defect's middle and whose principal values match within about 5% of the largest, by symmetry or by chance. Its values are their mean, and its place, neighbours and axis are those of one of them. Only the defect's own atoms, those with the most spin and the most strongly coupled are given, and none that lies nearly as close to the defect's image in the next cell. The values are for one frozen structure, whose spin can be gathered on fewer atoms than ESR finds. A real centre that hops or tunnels between like distortions shows their average, and one on another of the host's sites may differ.", "approximate_point_group": "D3h", "shells": [{"nucleus": "¹⁴N", "count": 3, "role": "the one with the most spin in HSE06", "place_Å": "0.00 -1.55 0.00", "neighbours": "2 B at 1.40 Å", "spin_on_each_atom": {"HSE06": 0.592, "DD-PBE0": 0.593, "r²SCAN": 0.587, "PBEsol": 0.565}, "spin_in_its_sphere_in_HSE06": {"s": 0.045, "p": 0.417}, "isotropic_a_MHz": {"HSE06": 55.6, "DD-PBE0": 56.0, "r²SCAN": 60.2, "PBEsol": 47.4}, "core's_part_of_a_in_HSE06_MHz": -14.4, "axial_b_MHz": {"HSE06": 14.7, "DD-PBE0": 14.7, "r²SCAN": 14.8, "PBEsol": 13.7}, "principal_values_in_HSE06_MHz": [84.9, 41.8, 40.2], "axis_of_b_in_HSE06": "0.00 1.00 0.00", "quadrupole_coupling_eQVzz/h_MHz": {"HSE06": 2.1, "DD-PBE0": 2.12, "r²SCAN": 2.02, "PBEsol": 1.77}, "η_in_HSE06": 0.01}, {"nucleus": "¹⁴N", "count": 6, "place_Å": "3.76 0.71 0.00", "from_the_nearest_atom_with_the_most_spin_Å": 2.45, "neighbours": "3 B at 1.44 to 1.47 Å", "spin_on_each_atom": {"HSE06": 0.027, "DD-PBE0": 0.026, "r²SCAN": 0.03, "PBEsol": 0.031}, "spin_in_its_sphere_in_HSE06": {"s": 0.004, "p": 0.02}, "isotropic_a_MHz": {"HSE06": 5.13, "DD-PBE0": 5.14, "r²SCAN": 5.63, "PBEsol": 5.05}, "core's_part_of_a_in_HSE06_MHz": -0.71, "axial_b_MHz": {"HSE06": 0.88, "DD-PBE0": 0.87, "r²SCAN": 0.96, "PBEsol": 0.98}, "principal_values_in_HSE06_MHz": [6.89, 4.25, 4.25], "axis_of_b_in_HSE06": "0.97 0.24 0.00", "quadrupole_coupling_eQVzz/h_MHz": {"HSE06": -0.15, "DD-PBE0": -0.16, "r²SCAN": -0.09, "PBEsol": 0.05}, "η_in_HSE06": 0.6}, {"nucleus": "¹¹B", "count": 6, "place_Å": "-1.25 -2.17 0.00", "from_the_nearest_atom_with_the_most_spin_Å": 1.4, "neighbours": "3 N at 1.40 to 1.47 Å", "spin_on_each_atom": {"HSE06": 0.005, "DD-PBE0": 0.004, "r²SCAN": 0.003, "PBEsol": 0.009}, "spin_in_its_sphere_in_HSE06": {"p": -0.002}, "isotropic_a_MHz": {"HSE06": -0.29, "DD-PBE0": -0.35, "r²SCAN": -2.33, "PBEsol": 1.35}, "core's_part_of_a_in_HSE06_MHz": 0.47, "axial_b_MHz": {"HSE06": 2.8, "DD-PBE0": 2.8, "r²SCAN": 2.78, "PBEsol": 2.69}, "principal_values_in_HSE06_MHz": [5.3, -4.35, -1.81], "axis_of_b_in_HSE06": "0.92 0.38 0.00", "quadrupole_coupling_eQVzz/h_MHz": {"HSE06": 3.52, "DD-PBE0": 3.54, "r²SCAN": 3.55, "PBEsol": 3.24}, "η_in_HSE06": 0.28}, {"nucleus": "¹¹B", "count": 6, "place_Å": "5.00 -0.02 0.00", "from_the_nearest_atom_with_the_most_spin_Å": 3.77, "neighbours": "3 N at 1.44 to 1.45 Å", "spin_on_each_atom": {"HSE06": 0.004, "DD-PBE0": 0.003, "r²SCAN": 0.004, "PBEsol": 0.004}, "spin_in_its_sphere_in_HSE06": {"s": 0.001, "p": 0.002}, "isotropic_a_MHz": {"HSE06": 2.41, "DD-PBE0": 2.39, "r²SCAN": 2.68, "PBEsol": 2.71}, "core's_part_of_a_in_HSE06_MHz": -0.14, "axial_b_MHz": {"HSE06": 0.45, "DD-PBE0": 0.45, "r²SCAN": 0.49, "PBEsol": 0.49}, "principal_values_in_HSE06_MHz": [3.31, 2.06, 1.85], "axis_of_b_in_HSE06": "0.91 -0.41 0.00", "quadrupole_coupling_eQVzz/h_MHz": {"HSE06": 3.7, "DD-PBE0": 3.72, "r²SCAN": 3.72, "PBEsol": 3.42}, "η_in_HSE06": 0.07}, {"nucleus": "¹¹B", "count": 3, "place_Å": "-3.76 2.15 0.00", "from_the_nearest_atom_with_the_most_spin_Å": 2.81, "neighbours": "3 N at 1.44 to 1.45 Å", "spin_on_each_atom": {"HSE06": -0.003, "DD-PBE0": -0.003, "r²SCAN": -0.003, "PBEsol": -0.002}, "spin_in_its_sphere_in_HSE06": {"p": -0.002}, "isotropic_a_MHz": {"HSE06": -0.91, "DD-PBE0": -0.91, "r²SCAN": -1.24, "PBEsol": -0.82}, "core's_part_of_a_in_HSE06_MHz": 0.16, "axial_b_MHz": {"HSE06": 0.53, "DD-PBE0": 0.53, "r²SCAN": 0.53, "PBEsol": 0.5}, "principal_values_in_HSE06_MHz": [-1.7, -1.18, 0.14], "axis_of_b_in_HSE06": "0.87 -0.50 0.00", "quadrupole_coupling_eQVzz/h_MHz": {"HSE06": 3.66, "DD-PBE0": 3.68, "r²SCAN": 3.69, "PBEsol": 3.38}, "η_in_HSE06": 0.07}, {"nucleus": "¹¹B", "count": 3, "place_Å": "3.75 -2.19 0.00", "from_the_nearest_atom_with_the_most_spin_Å": 3.81, "neighbours": "3 N at 1.43 to 1.45 Å", "spin_on_each_atom": {"HSE06": -0.002, "DD-PBE0": -0.002, "r²SCAN": -0.002, "PBEsol": -0.002}, "spin_in_its_sphere_in_HSE06": {"p": -0.001}, "isotropic_a_MHz": {"HSE06": -0.77, "DD-PBE0": -0.77, "r²SCAN": -0.97, "PBEsol": -0.6}, "core's_part_of_a_in_HSE06_MHz": 0.09, "axial_b_MHz": {"HSE06": 0.28, "DD-PBE0": 0.28, "r²SCAN": 0.27, "PBEsol": 0.29}, "principal_values_in_HSE06_MHz": [-1.18, -0.9, -0.21], "axis_of_b_in_HSE06": "0.87 -0.50 0.00", "quadrupole_coupling_eQVzz/h_MHz": {"HSE06": 3.69, "DD-PBE0": 3.71, "r²SCAN": 3.72, "PBEsol": 3.42}, "η_in_HSE06": 0.1}, {"nucleus": "¹¹B", "count": 6, "place_Å": "0.00 -1.44 3.30", "from_the_nearest_atom_with_the_most_spin_Å": 3.3, "neighbours": "3 N at 1.44 to 1.45 Å", "spin_on_each_atom": {"HSE06": -0.001, "DD-PBE0": -0.001, "r²SCAN": 0.0, "PBEsol": 0.0}, "isotropic_a_MHz": {"HSE06": 0.02, "DD-PBE0": 0.02, "r²SCAN": 0.02, "PBEsol": 0.02}, "core's_part_of_a_in_HSE06_MHz": -0.01, "axial_b_MHz": {"HSE06": 0.36, "DD-PBE0": 0.36, "r²SCAN": 0.36, "PBEsol": 0.35}, "principal_values_in_HSE06_MHz": [0.74, -0.36, -0.31], "axis_of_b_in_HSE06": "0.00 -0.28 0.96", "quadrupole_coupling_eQVzz/h_MHz": {"HSE06": 3.73, "DD-PBE0": 3.75, "r²SCAN": 3.76, "PBEsol": 3.46}, "η_in_HSE06": 0.03}], "zero_field_splitting": {"about": "It's for H = D(Sz² − S(S+1)/3) + E(Sx² − Sy²), and has only the electrons' magnetic dipole interaction, in one spin-polarised determinant. That leaves out spin–orbit coupling, which matters beside heavier atoms, or where two spins share one atom or a diatomic. It isn't corrected for spin contamination, which can change it by tens of per cent. A D or an E under about 150 MHz can be wholly the supercell's, and where E is near D/3, D's sign means little. Unless symmetry makes it zero, a small E beside a large D is rough, and is given only as a bound. It missed its check against 8 measured centres in diamond, SiC and h-BN: HSE06's median error in D's size was 42%, with 6 too large, and PBEsol's was 23%.", "D_MHz": {"HSE06": 2690, "DD-PBE0": 2677, "r²SCAN": 3025, "PBEsol": 3038}, "size_of_E_MHz": {"HSE06": 0, "DD-PBE0": 0, "r²SCAN": 0, "PBEsol": 0}, "axis_in_HSE06": "0.00 0.00 1.00"}, "agreement_between_methods": {"about": "Each is against HSE06. The overlap is 1 − Σ|s − s′|/Σ(|s| + |s′|) over all atoms, and is 1 where their spins are the same. The counts and the mean are over the shells above that have a principal value of 5 MHz or more in HSE06, and the mean is of the changes' sizes, in the principal value whose axis lies nearest to that of HSE06's largest. DD-PBE0 has nearly HSE06's share of exact exchange in this host, so their agreement is little test.", "DD-PBE0": {"overlap_of_the_atoms'_spins": 1.0, "shells_with_the_same_sign_of_a": "3 of 3", "same_strongest_shell": true, "mean_change_in_the_largest_principal_value_percent": 1}, "r²SCAN": {"overlap_of_the_atoms'_spins": 0.99, "shells_with_the_same_sign_of_a": "3 of 3", "same_strongest_shell": true, "mean_change_in_the_largest_principal_value_percent": 18}, "PBEsol": {"overlap_of_the_atoms'_spins": 0.96, "shells_with_the_same_sign_of_a": "2 of 3", "same_strongest_shell": true, "mean_change_in_the_largest_principal_value_percent": 14}}, "host_crystal": {"space_group": "P6_3/mmc", "primitive_cell_Å": ["2.5040 0.0000 0.0000", "-1.2520 2.1685 0.0000", "0.0000 0.0000 6.6610"], "supercell_matrix": [[-2, 3, -1], [-2, 3, 1], [5, 3, -1]], "nearest_image_Å": 12.8}, "run_times": ["a rough start in PBEsol or PBEsol+U, an HSE06 relaxation, and the couplings in HSE06 and then in the three other methods, in VASP (167 atoms): 1,015 s on 16 vCPUs (Intel Xeon)."]}